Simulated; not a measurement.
{"formula": "HgGa4P4Se", "space_group": "R3m", "property": "point defect", "of": {"defect": "P on Se's site"}, "method": {"name": "DD-RSH-CAM supercell at one k-point, with the atoms held where r²SCAN left them after a search in PBEsol, and corrected for its size", "program": "VASP 6.6.1, with our DFT code for the band gap and the permittivities, and pydefect 0.10.1 for the correction"}, "notes": ["Charges from +1 to −1 were calculated, in a supercell of 70 atoms whose images lie 10.3 Å apart. There, at one mean-value k-point, away from Γ, VASP relaxed nine defect structures with PBEsol, and then, with r²SCAN, the best at each charge that the defect held. A relaxation stops, often at its first step in the second functional, once it is predicted to gain under 4 meV more in the first or 8 meV in the second, and that gain is counted. One that runs out of steps may have up to 50 meV left. The size correction (after Kumagai and Oba) uses a static permittivity of 12.9 to 14.5 by axis.", "Only the nearest neighbours are listed, so longer bonds may be left out.", "The remaining notes are on the crystal's structure and ground state.", "With spin–orbit coupling a gap in r²SCAN is usually too narrow, so it needn't be nearer the real one than the gap without."], "caution": "The crystal's structure or ground state is in some doubt; see the notes after the results.", "structure": {"cell": {"a": 3.904, "c": 49.27}, "sites": [["Hg", "3a", 0, 0, 0], ["Ga", "3a", 0, 0, 0.1919], ["Ga", "3a", 0, 0, 0.398], ["Ga", "3a", 0, 0, 0.5885], ["Ga", "3a", 0, 0, 0.795], ["P", "3a", 0, 0, 0.0494], ["P", "3a", 0, 0, 0.2399], ["P", "3a", 0, 0, 0.4461], ["P", "3a", 0, 0, 0.843], ["Se", "3a", 0, 0, 0.6374]], "relaxed_in": "r²SCAN", "starting_structure": "a calculated one, made by putting other elements into a structure from the Materials Project or the Crystallography Open Database and relaxing it with the learned potential PET-OMat"}, "values": {"host_band_gap_eV": 1.75, "stable_charges": [1, -1], "transition_levels": [{"charges": "+1/-1", "above_valence_band_eV": 0.38, "below_conduction_band_eV": 1.37}]}, "ground_state": {"method": "r²SCAN", "program": "our DFT code", "energy_above_hull_meV_per_atom": 29, "magnetic_order": "none"}, "notes_on_the_results": {"notes": ["VASP then ran DD-RSH-CAM on two of the defect's structures and on the perfect cell, with the atoms held. Those are the states that were stable in r²SCAN or might become so, and the hybrid hasn't tested any other charge. The valence-band top is the perfect cell's highest level, moved by r²SCAN's step from its k-point to the true top, and the gap of 1.8 eV is DD-RSH-CAM's by our DFT code. These values leave out spin–orbit coupling, which narrows the ground state's gap by 0.11 eV. DD-RSH-CAM's share of exact exchange falls from 100% at short range to 10% at long range, which is the inverse of the crystal's electronic permittivity, and is half way between at 0.4 Å.", "As the Fermi level rises through the gap, the defect's charge goes from +1 to −1. (+1/−1) lies 0.38 eV above the valence-band top and 1.37 eV below the conduction-band bottom. It takes more than one electron at once (negative U), and there the charge 0 lies 0.32 eV higher by a hydrogen-like estimate.", "Counting from the valence-band top, the study from r²SCAN's energies, in HSE06's gap of 1.6 eV, has (+1/−1) at 0.19 eV. That puts (+1/−1) 1.45 eV below HSE06's conduction-band bottom.", "At a charge of −1, it has 1 Ga at 2.32 Å and 3 Hg at 2.45 Å, where Se had 1 Ga at 2.41 Å and 3 Hg at 2.68 Å. At a charge of +1, it has 1 Ga at 2.39 Å, 1 Se at 2.42 Å and 2 Hg at 2.50 to 2.62 Å, where Se had 1 Ga at 2.41 Å and 3 Hg at 2.68 Å (of which 1 Hg is now 3.08 Å away), and lies 0.7 Å off the site, and one Se atom has moved 0.8 Å towards the defect's site.", "The remaining notes are on the crystal's structure and ground state.", "Without spin–orbit coupling, a narrow gap in r²SCAN of a compound of Sb, Te, Hg or Tl can be too wide as well as too narrow."], "on_the_method": {"known_error": "This sort of defect wasn't checked systematically, but donors' levels deeper than 0.1 eV were 0.4 eV from measured ones on average, and anion vacancies' 0.2 eV."}}, "run_times": {"this_property": ["Our DFT code, r²SCAN DFPT permittivity and Born charges with their ground state (10 atoms, 128 k-points, 1,024-point k-mesh for the density and further k-points of its own for the field's response): 1.9 min on 16 vCPUs (AMD EPYC).", "Our DFT code, RPA@r²SCAN dielectric matrix at one q-point with its ground state (10 atoms, 4 k-points, 904 empty bands, 150 eV screening cutoff): 10 s on 16 vCPUs (AMD EPYC).", "Our DFT code, DD-RSH-CAM single point (10 atoms, 100 k-points): 30 min on 16 vCPUs (AMD EPYC).", "Our DFT code, DD-RSH-CAM's screened stand-in single point with band energies (10 atoms, 100 k-points, bands at 2 k-points): 37 min on 16 vCPUs (AMD EPYC).", "Our DFT code, r²SCAN single point (10 atoms, 49 k-points): 11 s on 4 vCPUs (AMD EPYC).", "Our DFT code, HSE06 single point with band energies (10 atoms, 100 k-points, bands at 2 k-points): 40 min on 16 vCPUs (AMD EPYC).", "Our DFT code, r²SCAN single point with band energies (10 atoms, 121 k-points, bands at 4 k-points): 13 s on 4 vCPUs (AMD EPYC).", "Our DFT code, r²SCAN DFPT Γ-point phonons, permittivity and Born charges with their ground state (10 atoms, 128 k-points, 1,024-point k-mesh for the density and further k-points of its own for the field's response): 2.3 min on 16 vCPUs (AMD EPYC).", "pydefect, finite-size charge corrections, 10 runs: 2 to 4 s each on 4 vCPUs, summing to 23 s.", "Its runs, timed or not, include those on the perfect crystal, and the semilocal search for the defect's structures."]}}